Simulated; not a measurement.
{"formula": "Ti4Mo2Zn3C3", "space_group": "C2/c", "property": "orbital make-up of the electronic states", "method": {"name": "r²SCAN, with Löwdin's projections of the states", "program": "our DFT code", "known_error": "In our tests on 61 crystals, our DFT code and VASP agreed within 0.05 eV on a centre and 1 point on a share nine times in ten, but another choice of orbitals often changes a share by 10 to 60% of itself, and typically moves a centre by 0.1 eV, or by 0.3 for an early metal's d and 0.7 for a metal's p."}, "notes": ["Our DFT code projects the states on free atoms' orbitals, made orthogonal by Löwdin's method, and our own script averages over energy, so counts and shares are approximate.", "A shell's centre is the mean energy of the middle 80% of its filled states, over all its element's atoms, and its marks are the means around their 10% and 90% points. Its count includes its share of the bonds, so a formally empty shell has one too.", "In our tests against measurement (in arXiv:1505.05245 and arXiv:2007.11150), r²SCAN put the d states of Zn and Cd 1.6 to 3.2 eV too high.", "Energies are from the Fermi level, and states are counted down to −17 eV. A shell may have gaps between its marks, so its centre is a mean and needn't be a level. Weight in a distant band can pull a mark far out, and the centre too.", "Densities of states are of both spins, and are converged to about 5%, except beside narrow peaks and in dips. Those at the Fermi level are averaged over about 0.1 eV, so beside a steep edge they take in its tail.", "The rest of the states lies in shells that aren't named, such as most elements' outer s, or in no orbital, as between the atoms. Most metals' empty p shells aren't projected on, so their neighbours' counts and shares take in part of that weight."], "values": {"filled_shells": {"Ti 3d": {"electrons_per_atom": 2.9, "centre_eV": -2.25, "lower_mark_eV": -6.5, "upper_mark_eV": -0.3}, "Mo 4d": {"electrons_per_atom": 5.3, "centre_eV": -3.08, "lower_mark_eV": null, "upper_mark_eV": -0.7}, "Zn 3d": {"electrons_per_atom": 9.9, "centre_eV": -6.89, "lower_mark_eV": -7.2, "upper_mark_eV": -6.6}, "C 2p": {"electrons_per_atom": 3.3, "centre_eV": -4.26, "lower_mark_eV": -5.7, "upper_mark_eV": -2.4}}, "states_at_the_fermi_level_per_eV_per_atom": 0.69, "mean_states_per_eV_per_atom_in_ranges_from_the_fermi_level": {"−1.5 to 0 eV": 0.65, "−0.3 to 0 eV": 0.57, "0 to 0.3 eV": 0.54, "0 to 1.5 eV": 0.55}, "shares_at_the_fermi_level_percent": {"Ti 3d": 59, "Mo 4d": 24, "C 2p": 3, "Zn 3d": 1, "the rest": 13}, "states_at_the_fermi_level_per_eV_per_atom_of_its_element": {"Ti 3d": 1.22, "Mo 4d": 0.97, "Zn 3d": 0.026, "C 2p": 0.09}}, "structure": {"cell": {"a": 9.126, "b": 5.284, "c": 13.714, "beta": 102.73}, "sites": [["Ti", "8f", 0.1127, 0.079, 0.0897], ["Ti", "8f", 0.2184, 0.0858, 0.4102], ["Mo", "8f", 0.0595, 0.4147, 0.9206], ["Zn", "4e", 0, 0.8784, 0.25], ["Zn", "8f", 0.1479, 0.4346, 0.2489], ["C", "4c", 0.25, 0.25, 0], ["C", "8f", 0.0848, 0.2451, 0.5001]], "relaxed_in": "r²SCAN", "starting_structure": "a calculated one from the Open Quantum Materials Database"}, "ground_state": {"method": "r²SCAN", "program": "our DFT code", "energy_above_hull_meV_per_atom": 103, "magnetic_order": "none"}, "notes_on_the_results": {"notes": ["Part of Mo 4d lies far down, among the s bands, which pull its lower mark down to −7.3 eV, so that isn't given as a value.", "Within 1.5 eV of the Fermi level the density of states, per eV and atom and averaged over about 0.1 eV, is highest (0.88) at −1.00 eV. It stays above half of that from −1.88 to +0.23 eV, which reaches beyond those 1.5 eV. Within 1.5 eV of the Fermi level it is lowest (0.24) at +0.40 eV."]}, "run_times": {"this_property": ["Our DFT code, r²SCAN single point with density of states (24 atoms, 192 k-points, 1,125-point k-mesh for the density of states): 3.5 min on 16 vCPUs (Intel Xeon)."]}}